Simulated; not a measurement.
{"formula": "Mg7Bi", "space_group": "Fm-3m", "property": "Bader charges", "method": {"name": "r²SCAN, with Bader's analysis of the density", "program": "our DFT code", "known_error": "In our tests on over 100 crystals, our DFT code's and VASP's mean charges of an element differed by 0.01 e in the median, and by about 0.3 e at most, in perchlorates, where our DFT code's match a calculation with all the electrons."}, "notes": ["A Bader charge is not an oxidation state: in a salt it's usually smaller, and in an alloy it also counts how the atoms share the space.", "Our own script averages the atoms' charges, and gives any maximum of the density on a bond between two like atoms of a non-metal or metalloid to those atoms.", "Electrons between the atoms, as in an electride, count as an atom's unless the density has a maximum there.", "The values leave out spin–orbit coupling."], "caution": "Some of these results are doubtful; see the notes after them.", "values": {"mean_charges_e": {"Mg": null, "Bi": -2.6}, "mean_basin_volumes_Å3": {"Mg": 17.8, "Bi": 52.4}, "electrons_outside_the_atoms_per_formula_unit": null}, "structure": {"cell": {"a": 9.082}, "sites": [["Mg", "4a", 0, 0, 0], ["Mg", "24d", 0, 0.25, 0.25], ["Bi", "4b", 0.5, 0.5, 0.5]], "relaxed_in": "r²SCAN", "starting_structure": "a calculated one from the Alexandria database"}, "ground_state": {"method": "r²SCAN", "program": "our DFT code", "energy_above_hull_meV_per_atom": 61, "magnetic_order": "none"}, "notes_on_the_results": {"notes": ["The density has maxima away from the nuclei, whose 0.97 electrons per formula unit belong to no atom.", "Some are so faint that a small change of the density could remove them. Mg has +0.51 e with them and about +0.37 without, so its charge is not settled.", "The basins leave out 5% of the cell, where the density is under 0.001 electrons per bohr³ or belongs to no atom."]}, "run_times": {"this_property": ["Our DFT code, r²SCAN single point with Bader charges (8 atoms, 8×8×8 k-mesh): 49 s on 4 vCPUs (AMD EPYC)."]}}